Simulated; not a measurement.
{"subject": "A step of wet etching: the Si–Si bond of SiH₂(OH)–Si(SiH₃)(GeH₃)₂, attacked in water by HF₂⁻, with 3 further water molecules", "context": "The cluster is a free molecule that stands for one site of SiGe, with no lattice to hold it. The etchant is met in buffered and dilute HF. Clusters and etchants are crossed systematically, so this needn't be a workable etch, and one step's rate isn't a film's etch rate.", "cluster_smiles": "O[SiH2:1][Si:2]([SiH3])([GeH3])[GeH3]", "etchant_smiles": "[F-:3].F", "numbered_atoms": "1 is the centre, 2 leaves it, and 3 or an atom like it attacks. Protons on N, O, S and halogens are free to move, so the names are of the starting forms.", "total_charge": -1, "method": {"search": "A learned potential (OrbMol-v2), with a correction for the solvent that we fitted to DFT, searched at random for the complexes, intermediates and saddles, with protons passing directly or by way of the other molecules. It kept only paths on which the named etchant breaks the named bond, though a water may bind the centre too, and which leave the cluster's other bonds whole. So an attack by another of the molecules, on another bond or on a capping group may be faster. Most of that search ran on a quicker network that we taught to copy the potential, which then refined the lowest. All structures are closed shells, so no path by way of radicals, or of the solid's own electrons and holes, was searched.", "structures_and_vibrations": "B3LYP-D4 in PySCF, in a C-PCM continuum of water with SMD's radii (but at least 2 Å for metals), then converged the lowest candidates, followed each saddle downhill to both its ends by relaxations in short steps, and gave the vibrations, by differences of its forces. Its basis is def2-SVP on H to F, and def2-TZVP on heavier atoms without the main groups' f functions, with diffuse functions on N, chalcogens and halogens. Every structure, vibration and energy here is from DFT or beyond. ", "energies": "Final energies are single points by PySCF, in the def2-TZVPD basis with density fitting, in SMD's continuum of water at 25 °C, with SMD18's radii for Br and I and at least 2 Å for each metal. Elements past Kr have def2's scalar-relativistic core potentials, and there is no other relativity, no spin–orbit coupling and no counterpoise correction. The second continuum is C-PCM, with 1.2 times the van der Waals radii (1.32 Å for H, and at least 2.4 Å for metals) and no surface tensions. The values in a vacuum are on the same structures. There most ions with two or more negative charges don't bind their last electrons, which only the basis holds in. CCSD(T) is a composite estimate of its basis limit in a vacuum, with ωB97M-V's solvation energy added: Hartree–Fock in quadruple zeta, MP2's correlation extrapolated from triple and quadruple zeta (both by PySCF), and Psi4's DLPNO-CCSD(T) less its local MP2 in triple zeta, with its normal cut-offs, but for a tight one on pairs and looser ones on triples. The bases are jun-cc-pV(n+d)Z for H, B to F and Al to Cl, cc-pwCVnZ for the d block, and aug-cc-pwCVnZ less its highest diffuse shell for the heavier p block, with core potentials from Cu on. The d block's outer cores and the heavier p block's d shells are correlated, and other cores are frozen. On 14 small reactions of ours, the local approximation was 0.014 eV (0.6% of their mean size) from canonical CCSD(T) on average, and at most 0.04 eV (3%), and bound every complex a little too weakly.", "charges_and_bond_orders": "Charges, Wiberg's bond orders (both in intrinsic atomic orbitals) and frontier levels are ωB97M-V's in SMD. Atoms are numbered by their lines in that point's own structure, and angles are in degrees.", "free_energies": "A free energy adds to each method's energy the zero-point and thermal terms of a rigid rotor and harmonic oscillator, with Grimme's free-rotor entropy for soft modes, at 1 mol/L. Each state is the lowest arrangement that was found for it, with no symmetry number or entropy of conformers, so values are for one bond. Changes of conformer and of hydrogen bonds, the moves of protons away from an intermediate's centre or within the reactants' and products' complexes, and a metal's uptake of water are all taken to be fast.", "barriers_and_rates": "The barrier is the largest rise in free energy along the path, from the separate reactants, their complex, or any intermediate that is reached before that rise's top. B3LYP-D4, with estimated thermal terms, judges which minima off the path are so reached. But where such a minimum seemed deep enough to raise the barrier, and its way in lay within about 30 kJ/mol of that top, ωB97M-V at 25 °C settles it for all methods. Every method's barrier is along the path that is lowest by ωB97M-V, which needn't be its own lowest. Rates are Eyring's, with no tunnelling or recrossing. The continuum is that of pure water at 25 °C at every temperature, which is a rough stand-in for a hot or concentrated bath, and its own entropy is counted in the energy. Bringing molecules together costs a gas's entropy here, so a barrier from the separate reactants probably grows too fast with temperature, by roughly 15 kJ/mol in 100 K, and these rates give no reliable activation energy."}, "known_errors": "These calculations missed their check against measurements, in every method. On 31 measured rates of molecules in water, ωB97M-V's barriers are 13 kJ/mol (17%) off on average, which is over a hundredfold in rate. It orders 49 of 53 clearly different pairs of molecules' rates rightly, but its differences are about as far off as the measured ones are large. Against 19 etch rates of Si, Ge and their compounds, each taken as one site's barrier, it's 27 kJ/mol (30%) off, and orders only 16 of 21 clear pairs rightly, so it doesn't predict selectivities. Its 22 activation energies are 30 kJ/mol (51%) too low on average. No molecule tested an oxidation, fluoride's attack on Si, or any bond of Si or Ge but Si–O, and nothing tested HfO₂, ZrO₂, a low-k film or any III–V compound but AlN. For Si–Si and Si–H bonds, ωB97M-V's barriers are 4 kJ/mol (5%) off on average against five etch rates of silicon, in baths with no oxidant. In our own tests, three new searches in place of the one, with an earlier and less thorough way of following them up, moved 102 barriers by 4 kJ/mol (6%) on average, 13 of them by over 10, and by at most 26. Converging and vibrating the structures again in a triple-zeta basis on every atom moved 21 smaller cases' barriers by 1.2 kJ/mol (1.4%) on average, and by at most 4. The forces leave out the grid's response. Adding it, on a finer grid, moved 34 structures' free energies by 0.3 kJ/mol on average (0.4% of a typical barrier), and by at most 3.", "separate_reactants": {"about": "The zero of every level is the cluster alone at 1 mol/L, and the etchant together with its waters at 1 mol/L, each in the continuum. The etchant's waters are arranged as in a further search, for forms with fewer hydrogen bonds, whose softer vibrations lower the free energy. ", "cluster": {"centre": "Si2", "centre's_charge": 0.91, "centre's_neighbours": [{"atoms": "Si2–Si3", "group": "Si(Ge)(Ge)(Si), which leaves", "length_ang": 2.343, "bond_order": 0.95, "charge": -0.16}, {"atoms": "Si2–O1", "group": "OH", "length_ang": 1.67, "bond_order": 0.75, "charge": -0.91, "hydrogen_bonds_accepted": 0, "angle_from_the_leaving_atom": 111}, {"atoms": "Si2–H8", "group": "H", "length_ang": 1.483, "bond_order": 0.93, "charge": -0.15, "angle_from_the_leaving_atom": 112}, {"atoms": "Si2–H9", "group": "H", "length_ang": 1.49, "bond_order": 0.9, "charge": -0.17, "angle_from_the_leaving_atom": 110}], "highest_filled_eV": -9.358, "lowest_empty_eV": 0.706, "imaginary_modes_counted_as_real_per_cm": ["20i"]}, "etchant_with_its_waters": {"molecules": "HF₂⁻ + 3 H₂O", "highest_filled_eV": -11.33, "imaginary_modes_counted_as_real_per_cm": ["52i"]}}, "mechanism": "associative: the centre takes a new group, and the bond breaks afterwards", "lowest_path_found": [{"point": "the reactants' complex", "molecules": "Ge₂Si₃H₁₂O + HF₂⁻ + 3 H₂O", "free_energy_at_25_C_kJ_per_mol": {"ωB97M-V": 29.3, "PBE0-D3(BJ)": 24.6, "r²SCAN-D4": 20.7, "LC-ωPBE-D3(BJ)": 32.1, "ωB97M-V in C-PCM": 30.7}, "energy_without_thermal_terms_by_ωB97M-V_kJ_per_mol": -43.6, "centre": "Si2", "centre's_charge": 0.89, "centre's_neighbours": [{"atoms": "Si2–Si3", "group": "Si(Ge)(Ge)(Si), which leaves", "length_ang": 2.345, "bond_order": 0.95, "charge": -0.15}, {"atoms": "Si2–O1", "group": "OH", "length_ang": 1.664, "bond_order": 0.75, "charge": -0.88, "hydrogen_bonds_accepted": 2, "angle_from_the_leaving_atom": 111}, {"atoms": "Si2–H13", "group": "H", "length_ang": 1.489, "bond_order": 0.9, "charge": -0.17, "angle_from_the_leaving_atom": 111}, {"atoms": "Si2–H14", "group": "H", "length_ang": 1.485, "bond_order": 0.93, "charge": -0.15, "angle_from_the_leaving_atom": 111}]}, {"point": "saddle 1", "what": "Between the two ends of its descents, Si2–F8 forms, H24 moves from F8 to O10 and H28 moves from O10 to F7.", "unstable_mode_per_cm": "193i", "that_mode_mostly_changes": ["F7–H28", "F8–H24", "O10–H28", "Si2–F8", "O10–H24"], "free_energy_at_25_C_kJ_per_mol": {"ωB97M-V": 57.9, "PBE0-D3(BJ)": 59.0, "r²SCAN-D4": 51.3, "LC-ωPBE-D3(BJ)": 60.7, "ωB97M-V in C-PCM": 60.1}, "energy_without_thermal_terms_by_ωB97M-V_kJ_per_mol": -12.3, "centre": "Si2", "centre's_charge": 0.9, "centre's_neighbours": [{"atoms": "Si2–Si3", "group": "Si(Ge)(Ge)(Si), which leaves", "length_ang": 2.345, "bond_order": 0.94, "charge": -0.12}, {"atoms": "Si2–O1", "group": "OH", "length_ang": 1.718, "bond_order": 0.64, "charge": -0.9, "hydrogen_bonds_accepted": 1, "angle_from_the_leaving_atom": 105}, {"atoms": "Si2–F8", "group": "F", "length_ang": 2.379, "bond_order": 0.14, "charge": -0.66, "hydrogen_bonds_accepted": 1, "angle_from_the_leaving_atom": 80}, {"atoms": "Si2–H13", "group": "H", "length_ang": 1.482, "bond_order": 0.91, "charge": -0.17, "angle_from_the_leaving_atom": 114}, {"atoms": "Si2–H14", "group": "H", "length_ang": 1.475, "bond_order": 0.93, "charge": -0.16, "angle_from_the_leaving_atom": 118}], "other_changing_bonds": [{"atoms": "F7–H28", "length_ang": 1.215, "bond_order": 0.34}, {"atoms": "F8–H24", "length_ang": 1.268, "bond_order": 0.3}, {"atoms": "O10–H24", "length_ang": 1.103, "bond_order": 0.54}, {"atoms": "O10–H28", "length_ang": 1.139, "bond_order": 0.49}]}, {"point": "intermediate 1", "what": "an adduct", "molecules": "Ge₂Si₃H₁₂OF⁻ + HF + 3 H₂O", "free_energy_at_25_C_kJ_per_mol": {"ωB97M-V": 36.2, "PBE0-D3(BJ)": 42.1, "r²SCAN-D4": 35.7, "LC-ωPBE-D3(BJ)": 41.9, "ωB97M-V in C-PCM": 30.7}, "energy_without_thermal_terms_by_ωB97M-V_kJ_per_mol": -45.1, "centre": "Si2", "centre's_charge": 0.95, "centre's_neighbours": [{"atoms": "Si2–Si3", "group": "Si(Ge)(Ge)(Si), which leaves", "length_ang": 2.369, "bond_order": 0.9, "charge": -0.14}, {"atoms": "Si2–O1", "group": "OH", "length_ang": 1.83, "bond_order": 0.49, "charge": -0.84, "hydrogen_bonds_accepted": 1, "angle_from_the_leaving_atom": 95}, {"atoms": "Si2–F7", "group": "F", "length_ang": 1.837, "bond_order": 0.37, "charge": -0.66, "hydrogen_bonds_accepted": 1, "angle_from_the_leaving_atom": 89}, {"atoms": "Si2–H13", "group": "H", "length_ang": 1.486, "bond_order": 0.9, "charge": -0.19, "angle_from_the_leaving_atom": 116}, {"atoms": "Si2–H14", "group": "H", "length_ang": 1.485, "bond_order": 0.9, "charge": -0.19, "angle_from_the_leaving_atom": 123}]}, {"point": "saddle 2", "what": "Between the two ends of its descents, Si2–Si3 breaks.", "unstable_mode_per_cm": "68i", "that_mode_mostly_changes": ["Si2–Si3"], "free_energy_at_25_C_kJ_per_mol": {"ωB97M-V": 47.3, "PBE0-D3(BJ)": 48.4, "r²SCAN-D4": 41.5, "LC-ωPBE-D3(BJ)": 67.5, "ωB97M-V in C-PCM": 39.2}, "energy_without_thermal_terms_by_ωB97M-V_kJ_per_mol": -33.4, "centre": "Si2", "centre's_charge": 1.2, "centre's_neighbours": [{"atoms": "Si2–Si3", "group": "Si(Ge)(Ge)(Si), which leaves", "length_ang": 2.681, "bond_order": 0.56, "charge": -0.27}, {"atoms": "Si2–O1", "group": "OH", "length_ang": 1.682, "bond_order": 0.7, "charge": -0.9, "hydrogen_bonds_accepted": 1, "angle_from_the_leaving_atom": 93}, {"atoms": "Si2–F7", "group": "F", "length_ang": 1.712, "bond_order": 0.46, "charge": -0.67, "hydrogen_bonds_accepted": 0, "angle_from_the_leaving_atom": 172}, {"atoms": "Si2–H13", "group": "H", "length_ang": 1.485, "bond_order": 0.85, "charge": -0.22, "angle_from_the_leaving_atom": 80}, {"atoms": "Si2–H14", "group": "H", "length_ang": 1.483, "bond_order": 0.86, "charge": -0.21, "angle_from_the_leaving_atom": 88}]}, {"point": "intermediate 2", "what": "an intermediate with the bond broken and a new group on the centre", "molecules": "Ge₂Si₂H₉⁻ + SiH₃OF + HF + 3 H₂O", "free_energy_at_25_C_kJ_per_mol": {"ωB97M-V": 27.7, "PBE0-D3(BJ)": 32.6, "r²SCAN-D4": 25.1, "LC-ωPBE-D3(BJ)": 57.9, "ωB97M-V in C-PCM": 18.8}, "energy_without_thermal_terms_by_ωB97M-V_kJ_per_mol": -49.3, "centre": "Si2", "centre's_charge": 1.44, "centre's_neighbours": [{"atoms": "Si2–Si3", "group": "Si(Ge)(Ge)(Si), which leaves", "length_ang": 4.783, "bond_order": 0, "charge": -0.42}, {"atoms": "Si2–O1", "group": "OH", "length_ang": 1.628, "bond_order": 0.8, "charge": -0.91, "hydrogen_bonds_accepted": 1, "angle_from_the_leaving_atom": 65}, {"atoms": "Si2–F7", "group": "F", "length_ang": 1.631, "bond_order": 0.61, "charge": -0.6, "hydrogen_bonds_accepted": 0, "angle_from_the_leaving_atom": 143}, {"atoms": "Si2–H13", "group": "H", "length_ang": 1.472, "bond_order": 0.89, "charge": -0.19, "angle_from_the_leaving_atom": 110}, {"atoms": "Si2–H14", "group": "H", "length_ang": 1.473, "bond_order": 0.87, "charge": -0.21, "angle_from_the_leaving_atom": 54}]}, {"point": "saddle 3", "what": "Between the two ends of its descents, H12 moves from O1 to Si3.", "unstable_mode_per_cm": "950i", "that_mode_mostly_changes": ["O1–H12", "Si3–H12"], "free_energy_at_25_C_kJ_per_mol": {"ωB97M-V": 45.9, "PBE0-D3(BJ)": 44.8, "r²SCAN-D4": 29.2, "LC-ωPBE-D3(BJ)": 66.4, "ωB97M-V in C-PCM": 35.1}, "energy_without_thermal_terms_by_ωB97M-V_kJ_per_mol": -19.1, "centre": "Si2", "centre's_charge": 1.43, "centre's_neighbours": [{"atoms": "Si2–Si3", "group": "Si(Ge)(Ge)(Si), which leaves", "length_ang": 4.109, "bond_order": 0, "charge": -0.27}, {"atoms": "Si2–O1", "group": "OH", "length_ang": 1.613, "bond_order": 0.86, "charge": -0.95, "hydrogen_bonds_accepted": 2, "angle_from_the_leaving_atom": 41}, {"atoms": "Si2–F7", "group": "F", "length_ang": 1.636, "bond_order": 0.59, "charge": -0.61, "hydrogen_bonds_accepted": 0, "angle_from_the_leaving_atom": 105}, {"atoms": "Si2–H13", "group": "H", "length_ang": 1.478, "bond_order": 0.88, "charge": -0.2, "angle_from_the_leaving_atom": 146}, {"atoms": "Si2–H14", "group": "H", "length_ang": 1.48, "bond_order": 0.87, "charge": -0.21, "angle_from_the_leaving_atom": 75}], "other_changing_bonds": [{"atoms": "O1–H12", "length_ang": 1.242, "bond_order": 0.39}, {"atoms": "Si3–H12", "length_ang": 1.842, "bond_order": 0.52}], "other_imaginary_modes_counted_as_real_per_cm": ["19i"]}, {"point": "the products' complex", "molecules": "SiH₃OF₂⁻ + Ge₂Si₂H₁₀ + 3 H₂O", "free_energy_at_25_C_kJ_per_mol": {"ωB97M-V": -87.0, "PBE0-D3(BJ)": -57.2, "r²SCAN-D4": -75.7, "LC-ωPBE-D3(BJ)": -65.5, "ωB97M-V in C-PCM": -84.9}, "energy_without_thermal_terms_by_ωB97M-V_kJ_per_mol": -167.5, "centre": "Si2", "centre's_charge": 1.44, "centre's_neighbours": [{"atoms": "Si2–Si3", "group": "SiH(Ge)(Ge)(Si), which leaves", "length_ang": 4.25, "bond_order": 0, "charge": 0.09}, {"atoms": "Si2–O1", "group": "OH", "length_ang": 1.695, "bond_order": 0.67, "charge": -0.88, "hydrogen_bonds_accepted": 1}, {"atoms": "Si2–F7", "group": "F", "length_ang": 1.765, "bond_order": 0.43, "charge": -0.65, "hydrogen_bonds_accepted": 1}, {"atoms": "Si2–F8", "group": "F", "length_ang": 1.749, "bond_order": 0.46, "charge": -0.69, "hydrogen_bonds_accepted": 0}, {"atoms": "Si2–H13", "group": "H", "length_ang": 1.486, "bond_order": 0.85, "charge": -0.24}, {"atoms": "Si2–H14", "group": "H", "length_ang": 1.484, "bond_order": 0.84, "charge": -0.26}]}], "barrier": {"at_25_C_kJ_per_mol": {"ωB97M-V": 57.9, "PBE0-D3(BJ)": 59.0, "r²SCAN-D4": 51.3, "LC-ωPBE-D3(BJ)": 67.5, "ωB97M-V in C-PCM": 60.1}, "range_over_the_methods_kJ_per_mol": 16.2, "that_range_as_percent_of_ωB97M-V's_barrier": 28, "by_ωB97M-V_it_runs": "from the separate reactants to saddle 1", "its_parts_by_ωB97M-V_kJ_per_mol": {"energy_in_a_vacuum": -51.1, "the_continuum": 38.8, "zero_point_energy": 5.0, "thermal_enthalpy": -6.7, "minus_T_times_entropy": 71.9}, "the_same_rise_by_the_structures'_B3LYP-D4_kJ_per_mol": 62.1}, "rates": [{"celsius": 25, "barrier_by_ωB97M-V_kJ_per_mol": 57.9, "log10_of_the_rate_per_second_with_1_mol_per_L_of_etchant": {"ωB97M-V": 2.6, "PBE0-D3(BJ)": 2.5, "r²SCAN-D4": 3.8, "LC-ωPBE-D3(BJ)": 1.0, "ωB97M-V in C-PCM": 2.3}, "log10_of_the_dilute_rate_constant_from_the_separate_reactants_by_ωB97M-V_L_per_mol_s": 2.6}, {"celsius": 80, "barrier_by_ωB97M-V_kJ_per_mol": 70.5, "log10_of_the_rate_per_second_with_1_mol_per_L_of_etchant": {"ωB97M-V": 2.4, "PBE0-D3(BJ)": 2.3, "r²SCAN-D4": 3.4, "LC-ωPBE-D3(BJ)": 0.9, "ωB97M-V in C-PCM": 2.1}}], "net_reaction": {"about": "That bond's reaction with the neutral reagent, between separate molecules in the continuum with no explicit water, each at 1 mol/L but for water, which is pure. Against eight measured equilibria, ωB97M-V's net reactions are 28 kJ/mol (109%) too favourable for the four in which HF replaces a borate's OH, and 6 (47%) off on average for the rest. Against the NBS tables (Wagman et al., J. Phys. Chem. Ref. Data 11, Suppl. 2, 1982), ωB97M-V in SMD hydrates a lone HF 14 kJ/mol (43%) too weakly, and a water 4 kJ/mol (16%) too strongly, which by itself makes the side with HF too high.", "smiles": "F + O[SiH2][Si]([SiH3])([GeH3])[GeH3] >> O[SiH2]F + [SiH3][SiH]([GeH3])[GeH3]", "free_energy_at_25_C_kJ_per_mol": {"ωB97M-V": -137.3, "PBE0-D3(BJ)": -113.4, "r²SCAN-D4": -131.2, "LC-ωPBE-D3(BJ)": -120.1, "CCSD(T)": -132.5, "ωB97M-V in C-PCM": -139.9}, "energy_without_thermal_terms_by_ωB97M-V_kJ_per_mol": -127.4}, "other_saddles_or_held_points": {"about": "These are the structures' own B3LYP-D4 energies, with no thermal terms, above the reactants' complex. None is on the paths above.", "list": [{"between": ["the products' complex", "an intermediate with the bond broken and a new group on the centre"], "is_a_saddle": true, "energy_kJ_per_mol": 24.8, "changing_bonds_ang": ["Si–H 1.93", "O–H 1.16"]}, {"between": ["an intermediate with the bond broken and a new group on the centre", "an intermediate with the bond broken and a new group on the centre"], "is_a_saddle": true, "energy_kJ_per_mol": 29.9, "changing_bonds_ang": ["O–H 1.18", "O–H 1.24"]}, {"between": ["an intermediate with the bond broken and a new group on the centre", "an adduct"], "is_a_saddle": true, "energy_kJ_per_mol": 43.2, "changing_bonds_ang": ["Si–Si 3.15"]}, {"between": ["the reactants' complex", "an adduct"], "is_a_saddle": false, "energy_kJ_per_mol": 61.3, "changing_bonds_ang": ["Si–F 3.28"]}, {"between": ["an adduct", "a side reaction's product"], "is_a_saddle": true, "energy_kJ_per_mol": 62.7, "changing_bonds_ang": ["O–Si 2.77", "Si–F 2.46"]}]}, "starts_in_the_search": 9116, "series": ["SiH₂(OH) bound to a larger piece of Si or SiGe, in which what changes is the group that leaves", "SiH₂(OH)–Si(SiH₃)(GeH₃)₂ with each etchant"], "structures_ang": {"the separate cluster": ["O 0.926 -2.848 -0.877", "Si 1.531 -1.292 -0.911", "Si -0.009 0.227 -0.011", "Si 0.881 2.394 -0.012", "Ge -2.026 0.162 -1.299", "Ge -0.486 -0.453 2.234", "H 0.564 -3.176 -0.039", "H 1.805 -1.030 -2.345", "H 2.819 -1.220 -0.166", "H 2.142 2.446 0.775", "H -0.087 3.348 0.592", "H 1.176 2.843 -1.399", "H -3.086 1.110 -0.699", "H -1.758 0.593 -2.756", "H -2.608 -1.266 -1.314", "H 0.783 -0.387 3.109", "H -1.008 -1.906 2.251", "H -1.561 0.455 2.867"], "the reactants' complex": ["O -0.340 -0.931 1.133", "Si -0.507 0.642 1.650", "Si 0.178 2.143 -0.016", "Si 2.510 2.344 -0.030", "Ge -0.569 1.319 -2.136", "Ge -0.795 4.289 0.407", "F -1.011 -4.585 -0.261", "F 1.082 -4.150 -1.072", "O -2.187 -2.132 -0.700", "O 1.695 -1.640 -0.387", "O -0.814 -3.483 2.263", "H 0.459 -1.179 0.575", "H 0.262 0.865 2.905", "H -1.949 0.816 1.960", "H 3.158 1.037 -0.317", "H 2.999 2.826 1.290", "H 2.944 3.316 -1.069", "H -2.082 1.019 -2.101", "H 0.173 0.019 -2.512", "H -0.307 2.359 -3.246", "H -0.377 4.817 1.796", "H -0.336 5.309 -0.656", "H -2.335 4.203 0.365", "H 0.070 -4.378 -0.686", "H -1.848 -3.047 -0.604", "H -1.625 -1.623 -0.081", "H 1.494 -2.562 -0.680", "H 1.635 -1.099 -1.190", "H -0.669 -2.554 1.989", "H -0.908 -3.957 1.410"], "saddle 1": ["O 2.060 -1.467 -1.170", "Si 1.497 -0.970 0.375", "Si 0.698 1.210 0.044", "Si 1.082 2.554 1.919", "Ge 1.815 2.172 -1.844", "Ge -1.645 1.313 -0.453", "F -2.492 -2.394 1.151", "F 0.638 -0.494 2.541", "O -2.037 -2.964 -1.377", "O -1.716 -0.758 2.656", "O -0.114 -1.661 -2.935", "H 2.784 -0.952 -1.558", "H 2.705 -1.046 1.230", "H 0.509 -2.045 0.585", "H 1.158 3.991 1.524", "H 2.371 2.213 2.578", "H -0.010 2.436 2.920", "H 3.353 2.133 -1.680", "H 1.474 1.422 -3.151", "H 1.409 3.651 -2.037", "H -2.153 0.066 -1.201", "H -2.482 1.465 0.839", "H -1.948 2.548 -1.333", "H -0.622 -0.629 2.597", "H -2.176 -2.733 -0.422", "H -1.867 -3.918 -1.381", "H -2.116 0.090 2.403", "H -2.081 -1.540 1.912", "H 0.685 -1.591 -2.371", "H -0.780 -2.103 -2.362"], "intermediate 1": ["O -0.361 -0.134 2.514", "Si 1.079 0.304 1.473", "Si 0.324 -0.913 -0.414", "Si 1.103 -0.208 -2.507", "Ge 1.166 -3.147 -0.193", "Ge -2.047 -1.141 -0.654", "F 2.548 0.825 0.500", "F -0.961 -2.295 3.268", "O -1.084 2.741 -0.639", "O -2.277 1.676 1.629", "O 1.679 3.064 -0.724", "H -0.694 -1.326 2.908", "H 1.984 -0.430 2.396", "H 0.793 1.746 1.676", "H 2.585 -0.083 -2.548", "H 0.526 1.105 -2.906", "H 0.712 -1.191 -3.557", "H 0.784 -4.026 -1.407", "H 2.710 -3.151 -0.095", "H 0.627 -3.852 1.072", "H -2.381 -2.259 -1.671", "H -2.697 0.156 -1.192", "H -2.755 -1.502 0.669", "H 2.095 2.264 -0.327", "H -1.311 2.120 -1.347", "H -1.839 2.057 0.829", "H -3.081 1.255 1.290", "H -1.147 0.410 2.272", "H -0.101 2.829 -0.683", "H 2.022 3.108 -1.629"], "saddle 2": ["O 2.451 -0.273 -0.238", "Si 1.898 -1.854 -0.393", "Si -0.554 -1.249 0.507", "Si -1.843 -0.010 -1.022", "Ge -1.358 -0.366 2.603", "Ge -1.740 -3.346 0.444", "F 3.359 -2.356 -1.130", "F 1.701 1.421 1.743", "O 1.719 1.213 -2.468", "O 0.568 3.497 -1.544", "O 0.089 3.040 1.021", "H 0.996 2.115 1.436", "H 1.086 -2.218 -1.583", "H 2.019 -2.792 0.750", "H -1.480 -0.345 -2.434", "H -3.323 -0.203 -0.934", "H -1.622 1.459 -0.885", "H -2.777 -0.856 3.011", "H -0.443 -0.744 3.801", "H -1.447 1.183 2.628", "H -1.322 -4.300 1.597", "H -3.287 -3.242 0.542", "H -1.466 -4.147 -0.861", "H 2.047 0.281 0.462", "H 1.054 0.667 -2.915", "H 2.005 0.680 -1.689", "H 1.219 4.204 -1.669", "H 0.998 2.677 -1.904", "H -0.792 2.634 1.078", "H 0.244 3.229 0.047"], "intermediate 2": ["O -2.311 -0.414 -1.131", "Si -3.092 -0.516 0.295", "Si 1.604 0.337 0.624", "Si 3.226 0.826 2.260", "Ge -0.097 1.726 1.632", "Ge 0.962 -1.772 1.615", "F -4.194 -1.715 0.207", "F 0.992 -1.111 -3.706", "O -0.708 -2.302 -1.972", "O 1.207 0.987 -2.615", "O -1.292 1.904 -2.246", "H -1.683 -1.142 -1.442", "H -3.853 0.728 0.493", "H -2.217 -0.889 1.420", "H 4.446 -0.031 2.118", "H 3.726 2.233 2.153", "H 2.822 0.674 3.696", "H -0.532 1.392 3.093", "H 0.331 3.224 1.684", "H -1.437 1.761 0.841", "H 2.182 -2.728 1.781", "H 0.307 -1.724 3.029", "H -0.045 -2.606 0.766", "H 1.473 0.783 -1.670", "H -0.060 -1.925 -2.610", "H -0.183 -2.570 -1.199", "H 0.290 1.375 -2.524", "H 1.095 -0.163 -3.228", "H -1.706 1.107 -1.840", "H -1.254 2.549 -1.523"], "saddle 3": ["O -0.026 1.001 1.802", "Si -0.151 2.539 2.272", "Si -0.070 0.364 -1.213", "Si 1.734 -0.774 -2.194", "Ge -1.891 -1.120 -1.740", "Ge -0.443 2.187 -2.735", "F -1.724 2.927 2.496", "F 3.834 -0.717 1.211", "O -1.952 -0.966 2.079", "O 1.702 -1.013 2.319", "O -0.076 -2.839 1.329", "H -0.007 0.783 0.579", "H 0.491 2.772 3.583", "H 0.326 3.481 1.234", "H 1.538 -1.121 -3.635", "H 3.001 0.013 -2.131", "H 2.005 -2.064 -1.493", "H -3.185 -0.756 -0.961", "H -2.302 -1.164 -3.238", "H -1.578 -2.591 -1.352", "H -1.730 2.981 -2.386", "H 0.710 3.227 -2.703", "H -0.596 1.773 -4.224", "H -1.327 -0.204 2.034", "H -0.831 -2.237 1.547", "H -2.594 -0.798 1.372", "H 1.128 -0.212 2.205", "H 1.161 -1.746 1.928", "H -0.075 -2.886 0.360", "H 2.929 -0.842 1.655"], "the products' complex": ["O 0.083 2.582 0.325", "Si -1.564 2.543 0.723", "Si 0.294 -1.279 0.689", "Si 0.917 -3.240 -0.431", "Ge -1.229 -1.789 2.459", "Ge 2.236 -0.217 1.588", "F -1.931 2.549 -1.004", "F -1.187 2.530 2.431", "O 1.509 1.581 -1.768", "O -2.375 0.297 -2.507", "O 0.258 -0.404 -3.175", "H 0.733 0.308 -2.675", "H -2.279 3.837 0.871", "H -2.266 1.243 0.857", "H 1.953 -2.963 -1.461", "H 1.479 -4.221 0.536", "H -0.252 -3.868 -1.103", "H -0.635 -2.881 3.374", "H -1.516 -0.546 3.326", "H -2.573 -2.310 1.905", "H 3.233 0.170 0.473", "H 1.871 1.063 2.368", "H 2.962 -1.174 2.558", "H 0.953 1.927 -1.023", "H -2.230 1.094 -1.956", "H -0.372 -0.371 -0.273", "H 0.659 2.538 1.104", "H 2.289 1.206 -1.332", "H -1.470 0.019 -2.770", "H 0.450 -0.226 -4.107"]}, "run_times": ["search by a learned potential (OrbMol-v2) plus a model of solvation (30 atoms): 1,192 s on 32 vCPUs (AMD EPYC).", "convergence of saddles, with the descents to their ends, by B3LYP-D4 in C-PCM water, in PySCF, 8 runs (30 atoms): 831 to 3,805 s each on 16 vCPUs (AMD EPYC, Intel Xeon).", "relaxation of the lowest candidates by B3LYP-D4 in C-PCM water, in PySCF, 4 runs (30 atoms): 579 to 1,148 s each on 16 vCPUs (AMD EPYC).", "vibrations by B3LYP-D4 in C-PCM water, in PySCF, 7 runs (30 atoms): 873 to 1,809 s each on 32 vCPUs (AMD EPYC, Intel Xeon).", "search by a learned potential (OrbMol-v2) plus a model of solvation, 3 runs (12 to 18 atoms): 23 to 333 s each on 16 vCPUs (AMD EPYC).", "relaxation of the lowest candidates by B3LYP-D4 in C-PCM water, in PySCF (18 atoms): 351 s on 8 vCPUs (Intel Xeon).", "vibrations by B3LYP-D4 in C-PCM water, in PySCF, 2 runs (14 to 18 atoms): 206 to 360 s each on 16 vCPUs (AMD EPYC).", "relaxation of the lowest candidates by B3LYP-D4 in C-PCM water, in PySCF, 4 runs (2 to 14 atoms): 12 to 105 s each on 4 vCPUs (AMD EPYC, Intel Xeon).", "vibrations by B3LYP-D4 in C-PCM water, in PySCF, 3 runs (2 to 12 atoms): 7 to 189 s each on 4 vCPUs (AMD EPYC).", "search by a learned potential (OrbMol-v2) plus a model of solvation, 2 runs (2 to 6 atoms): 11 to 99 s each on 4 vCPUs (AMD EPYC).", "def2-TZVPD single points in PySCF, in four functionals in SMD water, and in ωB97M-V also in C-PCM and a vacuum, 7 runs (30 atoms): 696 to 1,151 s each on 8 vCPUs (AMD EPYC, Intel Xeon).", "def2-TZVPD single points in PySCF, in four functionals in SMD water, and in ωB97M-V also in C-PCM and a vacuum, 5 runs (2 to 18 atoms): 11 to 331 s each on 4 vCPUs (AMD EPYC, Intel Xeon)."]}